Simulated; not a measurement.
{"material": "MnSb on SiGe(001)", "family": "metallic compounds on silicon and germanium", "design": {"semiconductor": "SiGe", "face": "(001)", "contact": "MnSb"}, "method": "Our DFT code. The contact is strained by up to 7% to fit the semiconductor's face, in up to eight orientations. For each, the learned potential PET-MAD searches where the two crystals end and how their outer atoms lie. Cells are ranked by its interface energy plus its energy for straining 1 nm of the contact. The lowest four, of those within 0.4 J/m² of the lowest, are relaxed in r²SCAN with PAW at 480 eV. Each alternates semiconductor and contact, with no vacuum and two interfaces, which are searched separately. Unless the face is polar, its barrier is the mean of the two. The electrostatic potential in the semiconductor's middle places the bulk's HSE06 band edges against r²SCAN's Fermi level, and the result is the mean over the cells. A cell's k-mesh is shifted to leave out the zone's centre and its other high-symmetry points, so that r²SCAN's narrow gap holds the Fermi level back less. VASP supplied the edges' small steps from the k-mesh to the true extrema, and the valence edge's rise by spin–orbit coupling.", "check_against_measurements": {"summary": "This method failed its comparison with measurements on such contacts. Against published barriers of 12 compound contacts on Si and Ge, half of them sputtered nitrides and most with one reading, it was 0.30 eV off (root mean square). The difference between two contacts was 0.36 eV off, which is worse than the 0.26 eV of predicting none, and had the right sign in only 7 of 18 pairs that differ by 0.2 eV or more. Three of the nitrides, including the worst miss, had an amorphous layer at the interface, which the calculation lacks, but it fails without them too. SiGe and interface energies are unchecked. So these values are this method's, and aren't known to be a real contact's.", "properties": {}}, "no_result": "1 of its 1 cells gave no result, as their electrons didn't reach self-consistency, their distances or energies were impossible, or their runs were lost.", "run_times": ["structure search with the learned potential PET-MAD, 3 runs (178 to 213 atoms): 691 to 1,136 s each on 16 vCPUs (AMD EPYC)."]}